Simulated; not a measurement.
{"formula": "BaIrN", "space_group": "P4_2/mmc", "property": "relaxed structure and formation energy", "method": {"name": "r²SCAN", "program": "dft", "known_error": "On compounds other than oxides and halides in our tests, it missed measured formation enthalpies by 0.06 eV per atom and volumes by 1.6% on average. Its competing phases and elements may have used any of our builds. Put on one zero, their energies agreed within 0.13 meV per atom in nine of ten, but about one magnetic run in fifty ended in another state."}, "notes": ["A learned potential took the relaxation's first steps, and DFT finished it. No distortion of lower symmetry was looked for, except any that an order of spins or orbitals brings, so the crystal may be unstable against one.", "The values with spin–orbit coupling rest on a further run, with no atom moved. All the others leave it out.", "The hull is built from a list of measured and predicted phases of these elements, in the same method. Most of those were relaxed by a learned potential and then loosely by DFT, which in a few left the potential's cell as it was.", "In our tests the cohesive energies of 22 transition metals missed by 0.4 eV per atom on average, and a compound carries its elements' errors in proportion.", "The states at the Fermi level are averaged over about 0.1 eV.", "The formation energy is relative to bcc Ba, fcc Ir and N₂ molecules."], "values": {"formation_energy_eV_per_atom": -0.655, "energy_above_hull_meV_per_atom": 47, "cohesive_energy_eV_per_atom": 5.31, "band_gap_eV": 0.0, "states_at_fermi_level_per_eV_per_atom": 0.33, "unenhanced_sommerfeld_coefficient_mJ_per_K2_per_mol_of_atoms": 0.78, "density_g_per_cm3": 9.18, "volume_Å3_per_atom": 20.72, "magnetic_order": "none", "formation_energy_with_spin_orbit_eV_per_atom": -0.646, "band_gap_with_spin_orbit_eV": 0.0, "states_at_fermi_level_with_spin_orbit_per_eV_per_atom": 0.33, "dimensions_of_bonding": 3, "is_polar": false, "nearest_neighbours_Å": {"Ir–N": 1.89, "Ba–N": 2.88}, "neighbours": {"Ba": "4 N at 2.88 Å and 8 Ir at 3.45 Å", "Ir": "2 N at 1.89 Å (180° apart) and 8 Ba at 3.45 Å", "N": "2 Ir at 1.89 Å (180° apart) and 4 Ba at 2.88 Å [NIr₂Ba₄ octahedron, angles 82 to 98°]"}, "shortest_distances_of_other_pairs_Å": {"Ba–Ba": 3.78, "Ir–Ir": 3.78}, "lowest_mixture_of_other_formulas": [{"formula": "Ba2IrN2", "space_group": "I4/mmm", "share_of_atoms": 0.833, "formation_energy_eV_per_atom": -0.648, "structure_is_from": "Alexandria"}, {"formula": "Ir", "share_of_atoms": 0.167}], "energy_above_that_mixture_meV_per_atom": -116}, "structure": {"cell": {"a": 3.777, "c": 8.717}, "sites": [["Ba", "2e", 0, 0, 0.25], ["Ir", "2b", 0.5, 0.5, 0], ["N", "2c", 0, 0.5, 0]], "relaxed_in": "r²SCAN", "before_relaxation": {"source": "a calculated one from the Open Quantum Materials Database", "space_group": "P4_2/mmc", "cell": {"a": 3.798, "c": 8.794}, "sites": [["Ba", "2e", 0, 0, 0.25], ["Ir", "2b", 0.5, 0.5, 0], ["N", "2c", 0, 0.5, 0]]}}, "notes_on_the_results": {"notes": ["Through its 4 N, Ba shares edges with 2 Ba, and corners with 8 Ba (Ba–N–Ba 82 to 180°). That count leaves out Ir.", "The crystal lies 47 meV per atom above another structure of this formula, one from our own calculations in space group P4/mmm. That structure has a formation energy of −0.702 eV per atom and 21.6 Å³ per atom, and is listed with 3 atoms in its primitive cell. On its own mesh of k-points, that structure's gap is zero in r²SCAN.", "The relaxed crystal is itself among the listed phases, one from Alexandria.", "No lower state came from starting with parallel spins."]}, "run_times": {"relaxation_and_ground_state": ["The learned potential PET-MAD, first guess at the structure, which DFT may not use (6 atoms): 13 s on 4 vCPUs (AMD EPYC).", "r²SCAN single point, 5 runs (6 atoms): from 6 s (256 k-points, light settings) to 10 s (648 k-points) on 4 vCPUs (AMD EPYC), summing to 40 s.", "r²SCAN relaxation (6 atoms, 294 k-points, 5 steps): 14 s on 4 vCPUs (AMD EPYC).", "r²SCAN relaxation (6 atoms, 648 k-points, 4 steps): 9 s on 16 vCPUs (AMD EPYC).", "r²SCAN single point with band energies (6 atoms, 384 k-points, bands at 178 k-points): 12 s on 4 vCPUs (AMD EPYC).", "r²SCAN single point with density of states (6 atoms, 144 k-points, 1,152-point k-mesh for the density of states): 17 s on 4 vCPUs (AMD EPYC).", "r²SCAN+SOC single point with density of states (6 atoms, 144 k-points, 1,152-point k-mesh for the density of states): 14 s on 16 vCPUs (AMD EPYC).", "Together these used 13 vCPU-minutes."]}}